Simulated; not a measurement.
{"formula": "Mg2NiO3", "space_group": "C2/m", "property": "refractive index and optical absorption", "method": {"name": "r²SCAN+U by independent particles, moved to HSE06's gap, without excitons, local fields, phonons or spin–orbit coupling", "program": "dft", "known_error": "We have no test on magnets, and in our tests on 54 other crystals with direct gaps over 1.2 eV, it missed the refractive index measured below the gap by 3% on average."}, "notes": ["In a magnet one shift for all transitions is crude, and those within an ion's own shell, which colour many such crystals, are missing.", "The onsets share the error of HSE06's gap. In our tests on 44 magnetic insulators of 3d metals, HSE06 missed the measured gap, mostly an edge of absorption, by 0.7 eV on average, and was usually too wide.", "The remaining notes are on the crystal's structure and ground state.", "In our tests on oxides of divalent Mn or Ni, the gap in r²SCAN with a U was mostly too narrow, by up to 1.8 eV.", "r²SCAN+U can choose the wrong magnetic order, or give one to a crystal that really has none."], "structure": {"cell": {"a": 5.144, "b": 8.91, "c": 5.127, "beta": 109.53}, "sites": [["Mg", "2a", 0, 0, 0], ["Mg", "2d", 0, 0.5, 0.5], ["Mg", "4g", 0, 0.3317, 0], ["Ni", "4h", 0, 0.1664, 0.5], ["O", "4i", 0.2524, 0, 0.7525], ["O", "8j", 0.25, 0.3341, 0.7524]], "relaxed_in": "r²SCAN+U (U = 2.4 eV on Ni)", "starting_structure": "a calculated one from the Alexandria database"}, "values": {"refractive_index_at_long_wavelengths": 1.82, "electronic_permittivity": 3.3, "refractive_index_at_589_nm": 1.84, "birefringence_at_long_wavelengths": 0.004, "birefringence_at_589_nm": 0.005, "abbe_number": 48, "onset_of_direct_absorption_at_1_per_μm_eV": 5.51, "onset_above_band_gap_eV": 0.15, "onset_of_direct_absorption_at_10_per_μm_eV": 5.66, "direct_absorption_at_589_nm_per_μm": 0, "efficiency_of_an_ideal_solar_cell_0.5_μm_thick_by_direct_absorption_percent": 0.0}, "ground_state": {"method": "r²SCAN+U", "program": "dft", "energy_above_hull_meV_per_atom": 7, "magnetic_order": "antiferromagnetic"}, "notes_on_the_results": {"notes": ["Every transition is moved up by 1.25 eV, which makes the least direct gap 5.42 eV, as in HSE06. The band gap in HSE06 is 5.35 eV, and without phonons nothing is absorbed between the two.", "The transition across r²SCAN+U's least direct gap is forbidden or nearly so: its Kane energy 2|p|²/m is under 0.01 eV. The first transition at that point whose mean Kane energy is 1 eV or more lies 2.92 eV higher.", "The polarisations' onsets lie close together: their spread, from where one reaches 1 per μm to where all do, is 0.07 eV.", "Up to 12 eV, the mean ε₂, smoothed, has peaks of 1.9 at 6.2 eV, 2.8 at 7.5 eV and 2.3 at 9.9 eV."]}, "run_times": {"this_property": ["HSE06 single point with band energies (24 atoms, 30 k-points, bands at 8 k-points, spin-polarised): 1.7 min on 16 vCPUs (Intel Xeon).", "r²SCAN+U single point with independent-particle optics, 2 runs (24 atoms, 196 k-points, spin-polarised): 50 s (1 k-point for the optics, 56 empty bands) and 16 min (76 empty bands) on 16 vCPUs (AMD EPYC).", "Together these used 5.0 vCPU-hours."]}}